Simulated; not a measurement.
{"fragment": "CH3CH2CH", "formula": "C3H6", "face": "Ru(0001)", "about": "Part of a network of reactions for the thermal atomic layer deposition of Ru on itself. The slab was cut from the crystal at rev-vdW-DF2's lattice (a = 2.711, c = 4.276 Å), and is 6.4 Å thick, with its lowest 50% of atoms held. In rev-vdW-DF2's tests of this slab with Cl, CO and an adatom, a finer k-mesh than the energies' moved an energy of adsorption by up to 0.01 eV (0.5%), a wider cell (where the site was the same) by 0.01 eV (0.6%), and more held layers by 0.07 eV (3.3%), where the percentages are of those energies' mean size.", "method": "Plane-wave PAW DFT. rev-vdW-DF2 made the structures and vibrations, from starts that learned potentials proposed, and r²SCAN+rVV10, optB88-vdW and RPBE are single points on those structures. optB88-vdW is close kin to rev-vdW-DF2, so their agreement shows little, and RPBE has no dispersion, so it binds large fragments too weakly. A star marks what is adsorbed. Each fragment is alone in its cell on a clean face, where a film that grows is crowded and rough. Energies are electronic, with no zero-point energy unless they say so. The slab is Ru64, with its lowest 32 atoms held, in a cell of 1.02 nm² by 25 Å, with a dipole correction. Its k-mesh is 2×2 shifted for structures and 3×3 shifted for energies, which are extrapolated from a Gaussian smearing of 0.2 eV. Each energy had a search for lower electronic states. rev-vdW-DF2's also tested for a magnet, and the other methods have spin only where it found one. Free molecules and solids were relaxed in rev-vdW-DF2 too, in cells and meshes of their own, and each method has one cutoff for them and the slab. Atoms count as bonded within 1.22 times the sum of their covalent radii plus 0.1 Å, and hollows of different stacking aren't told apart. Wavenumbers are with the slab held still, so by the reduced mass the stretch of a bond to one of its atoms is too low, by up to about half where that atom is much the lighter.", "search": "The learned potential PET-MAD relaxed 48 starts, which were made by docking it at random sites. It then tried 32 changes to the lowest. Another learned potential relaxed 96 more starts. DFT relaxed 4 of the proposed structures.", "known_errors": ["Against 9 binding energies of H, O and small molecules on Ru, Rh and Ir, derived from measurements, the mean absolute error was 0.33 eV (29% of the mean size) in rev-vdW-DF2, 0.49 (43%) in r²SCAN+rVV10, 0.33 (29%) in optB88-vdW and 0.29 (25%) in RPBE. In rev-vdW-DF2, all of them were too strong. RPBE's error is mostly that of NH₃ and two alkanes, which it binds too weakly or not at all. In rev-vdW-DF2, 7 differences between them of over 0.2 eV (0.61 on average) were 25% off, and 100% had the right sign. So rev-vdW-DF2 missed our pass mark (0.2 eV and 25%, with differences under 50% off and 85% right in sign). Trends between faces are barely tested. No measured case had a halogen, a precursor or a large ligand, or was on Mo or a compound.", "A random 75 early fragments were searched again, about three times as hard and from another seed. In rev-vdW-DF2 that found a state over 0.1 eV lower (3% of a mean formation energy) in 6 of them, by at most 0.8 eV. The larger ones among them had had about 50 to 65 starts on PET-MAD, where later ones have 112."], "first_starts_that_became_something_else_on_PET-MAD": {"CH3CH2C* + H*": 1}, "formation_energy_eV": {"reaction": "3 CH4(g) → CH3CH2CH* + 3 H2(g)", "rev-vdW-DF2": 1.43, "r²SCAN+rVV10": 1.53, "optB88-vdW": 1.5, "RPBE": 2.51, "range": "1.08 eV, 62% of their mean size (0.10 eV without RPBE)", "signs": "agree"}, "in_rev-vdW-DF2": {"bonded": "C to 3 Ru; H to 1 Ru", "bonds_to_the_slab_Å": {"C1–Ru(s)": [2.08, 2.08, 2.17], "H2–Ru(s)": [1.75]}, "own_bonds_Å": {"C1–H2": 1.26, "C1–C3": 1.53, "C3–H4": 1.11, "C3–H5": 1.1, "C3–C6": 1.53, "C6–H7": 1.1, "C6–H8": 1.1, "C6–H9": 1.1}, "bader_charge_e": -0.38, "bader_charges_e": {"C1": -0.46, "H2": -0.03, "C3": 0.06, "H4": 0.01, "H5": 0.01, "C6": 0.02, "H7": 0.0, "H8": 0.0, "H9": -0.0}, "work_function_eV": {"clean": 5.3, "with_it": 4.81}, "d_band_centre_of_the_bonded_atoms_when_clean_eV": -1.46, "largest_move_of_a_slab_atom_Å": 0.1, "wavenumbers_cm-1": "51 71 122 217 242 287 378 499 575 764 887 1010 1029 1032 1225 1258 1354 1391 1410 1438 1443 1791 2901 2933 2955 3001 3014", "poses_and_their_eV_above_it_on_the_structures_mesh": [["C to 3 Ru; H to 1 Ru", 0.0], ["C to 3 Ru; H to 1 Ru", 0.02], ["C to 3 Ru; H to 1 Ru (×2); C to 1 Ru", 0.09]], "structure_Å": "C1 0.00 0.00 1.43; H2 -1.06 -0.61 1.72; C3 0.43 0.24 2.87; H4 -0.33 0.88 3.36; H5 1.37 0.82 2.87; C6 0.61 -1.05 3.67; H7 0.87 -0.83 4.71; H8 1.40 -1.67 3.23; H9 -0.32 -1.64 3.68; Ru(s) -0.08 1.58 0.08; Ru(s) 1.32 -0.86 0.08; Ru(s) -1.44 -0.83 0.02"}, "run_times": ["a search for a fragment's poses with the learned potential PET-MAD (73 atoms): 250 s on 16 vCPUs (AMD EPYC).", "relaxations with a learned potential, and not DFT (73 atoms): 13 s on one shared H100.", "rev-vdW-DF2 relaxation of a slab, 5 runs (64 to 73 atoms): 29 to 142 s each on 16 vCPUs (AMD EPYC).", "rev-vdW-DF2 single point on a slab, with a search for lower electronic states, 3 runs (64 to 73 atoms): 18 to 319 s each on 16 vCPUs (AMD EPYC).", "r²SCAN+rVV10 single point on a slab, with a search for lower electronic states, 2 runs (64 to 73 atoms): 115 to 129 s each on 16 vCPUs (AMD EPYC).", "optB88-vdW single point on a slab, with a search for lower electronic states, 2 runs (64 to 73 atoms): 35 to 55 s each on 16 vCPUs (AMD EPYC).", "RPBE single point on a slab, with a search for lower electronic states, 2 runs (64 to 73 atoms): 31 to 40 s each on 16 vCPUs (AMD EPYC).", "rev-vdW-DF2 force constants of an adsorbate by finite differences in the DFT code, 2 runs (73 atoms): 301 to 353 s each on 16 vCPUs (AMD EPYC)."]}